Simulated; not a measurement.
{"formula": "Rb2AgBaCl5", "space_group": "Cmc2_1", "property": "band gap", "method": {"name": "HSE06, without phonons or spin–orbit coupling, but for the values that name the coupling", "program": "dft"}, "structure": {"cell": {"a": 4.522, "b": 18.629, "c": 13.084}, "sites": [["Rb", "4a", 0, 0.1141, 0], ["Rb", "4a", 0, 0.1167, 0.3808], ["Ag", "4a", 0, 0.4903, 0.2119], ["Ba", "4a", 0, 0.2007, 0.6871], ["Cl", "4a", 0, 0.0413, 0.6309], ["Cl", "4a", 0, 0.296, 0.0313], ["Cl", "4a", 0, 0.2983, 0.3418], ["Cl", "4a", 0, 0.3634, 0.6863], ["Cl", "4a", 0, 0.4932, 0.4048]], "relaxed_in": "r²SCAN+rVV10", "starting_structure": "a calculated one from the Alexandria database"}, "values": {"band_gap_eV": 4.57, "gap_type": "direct", "valence_top_at": "Γ", "conduction_bottom_at": "Γ", "least_direct_gap_eV": 4.57, "band_gap_with_spin_orbit_eV": 4.49}, "ground_state": {"method": "r²SCAN+rVV10", "program": "dft", "energy_above_hull_meV_per_atom": 46, "band_gap_eV": 3.55, "magnetic_order": "none"}, "notes_on_the_results": {"notes": ["The gap with spin–orbit coupling is HSE06's, less the 0.08 eV that the coupling takes from the gap in r²SCAN on this structure."], "on_the_method": {"known_error": "In our tests on ten ionic halides to which it gave 4 to 6 eV, HSE06 was 1.1 to 2.6 eV narrower than the measured band gap."}}, "run_times": {"this_property": ["HSE06 single point with band energies (18 atoms, 10 k-points, bands at 4 k-points): 43 s on 16 vCPUs (Intel Xeon).", "r²SCAN single point, 2 runs (18 atoms): 32 s (20 k-points) and 69 s (80 k-points) on 4 vCPUs (Intel Xeon).", "r²SCAN single point with band energies (18 atoms, 20 k-points, bands at 48 k-points): 27 s on 16 vCPUs (Intel Xeon).", "r²SCAN single point with band energies (18 atoms, 20 k-points, bands at 4 k-points): 26 s on 4 vCPUs (Intel Xeon).", "r²SCAN+SOC single point with band energies (18 atoms, 20 k-points, with a search for the band edges over many further k-points): 3.4 min on 16 vCPUs (Intel Xeon).", "Together these used 82 vCPU-minutes.", "Of these, the runs added for a study of the band edges with spin–orbit coupling (methods run: r²SCAN, r²SCAN+SOC) used 70 vCPU-minutes.", "A calculation may also rest on runs that weren't added for it."]}}